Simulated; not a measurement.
{"formula": "ZnGa4As4S", "space_group": "R3m", "property": "orbital make-up of the electronic states", "method": {"name": "r²SCAN, with Löwdin's projections of the states", "program": "our DFT code", "known_error": "In our tests on 61 crystals, our DFT code and VASP agreed within 0.05 eV on a centre and 1 point on a share nine times in ten, but another choice of orbitals often changes a share by 10 to 60% of itself, and typically moves a centre by 0.1 eV, or by 0.3 for an early metal's d and 0.7 for a metal's p."}, "notes": ["Our DFT code projects the states on free atoms' orbitals, made orthogonal by Löwdin's method, and our own script averages over energy, so counts and shares are approximate.", "A shell's centre is the mean energy of the middle 80% of its filled states, over all its element's atoms, and its marks are the means around their 10% and 90% points. Its count includes its share of the bonds, so a formally empty shell has one too.", "In our tests against measurement (in arXiv:1505.05245 and arXiv:2007.11150), r²SCAN put the d states of Zn and Cd 1.6 to 3.2 eV too high.", "Energies are from the valence-band top, and states are counted down to −17 eV. A shell may have gaps between its marks, so its centre is a mean and needn't be a level. Weight in a distant band can pull a mark far out, and the centre too.", "The shares of the highest filled and the lowest empty state are means over any states that are degenerate with them. Those within 0.3 eV can differ, since a flatter band nearby can outweigh that state.", "The rest of the states lies in shells that aren't named, such as most elements' outer s, or in no orbital, as between the atoms. Most metals' empty p shells aren't projected on, so their neighbours' counts and shares take in part of that weight."], "values": {"filled_shells": {"Zn 3d": {"electrons_per_atom": 10.0, "centre_eV": -7.28, "lower_mark_eV": -7.5, "upper_mark_eV": -6.7}, "Ga 4s": {"electrons_per_atom": 1.0, "centre_eV": -7.18, "lower_mark_eV": -12.1, "upper_mark_eV": -3.8}, "Ga 4p": {"electrons_per_atom": 1.8, "centre_eV": null, "lower_mark_eV": null, "upper_mark_eV": -1.4}, "As 4s": {"electrons_per_atom": 1.4, "centre_eV": -11.04, "lower_mark_eV": -12.8, "upper_mark_eV": -6.6}, "As 4p": {"electrons_per_atom": 3.7, "centre_eV": -3.05, "lower_mark_eV": -6.6, "upper_mark_eV": -1.1}, "S 3p": {"electrons_per_atom": 5.0, "centre_eV": -3.96, "lower_mark_eV": -6.8, "upper_mark_eV": -2.1}}, "shares_within_0.3_eV_of_the_valence_band_top_percent": {"As 4p": 79, "Ga 4p": 17, "S 3p": 2, "the rest": 2}, "shares_within_0.3_eV_of_the_conduction_band_bottom_percent": {"Ga 4s": 36, "As 4s": 25, "As 4p": 7, "Ga 4p": 5, "S 3p": 2, "the rest": 25}, "shares_of_the_highest_filled_state_percent": {"As 4p": 82, "Ga 4p": 15, "S 3p": 1, "the rest": 2}, "shares_of_the_lowest_empty_state_percent": {"Ga 4s": 44, "As 4s": 31, "Ga 4p": 1, "the rest": 24}}, "structure": {"cell": {"a": 3.977, "c": 48.605}, "sites": [["Zn", "3a", 0, 0, 0], ["Ga", "3a", 0, 0, 0.1994], ["Ga", "3a", 0, 0, 0.3978], ["Ga", "3a", 0, 0, 0.6003], ["Ga", "3a", 0, 0, 0.7985], ["As", "3a", 0, 0, 0.1486], ["As", "3a", 0, 0, 0.5495], ["As", "3a", 0, 0, 0.7477], ["As", "3a", 0, 0, 0.9505], ["S", "3a", 0, 0, 0.3501]], "relaxed_in": "r²SCAN", "starting_structure": "a calculated one, made by putting other elements into a structure from the Materials Project or the Crystallography Open Database and relaxing it with the learned potential PET-OMat"}, "ground_state": {"method": "r²SCAN", "program": "our DFT code", "energy_above_hull_meV_per_atom": 22, "magnetic_order": "none"}, "notes_on_the_results": {"notes": ["Part of Ga 4p lies far down, among the s bands, which pull its lower mark down to −11.7 eV, and can pull its centre too, which comes out at −4.79 eV, so neither is given as a value.", "The remaining notes are on the crystal's structure and ground state.", "At its size, the gap in r²SCAN is typically 20 to 40% too narrow, by our tests, and can be under half the real one."]}, "run_times": {"this_property": ["Our DFT code, r²SCAN single point with density of states (10 atoms, 7×7×7 k-mesh, 16×16×16 k-mesh for the density of states): 70 s on 16 vCPUs (AMD EPYC)."]}}